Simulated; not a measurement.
{"title": "C₂H₅* → H* + C₂H₄(g), at two neighbouring atoms of a step's edge (C–C₂H₅ and C–H) on otherwise H-covered 4H-SiC(0001) with bilayer steps", "sort": "β-hydride elimination", "process": "epitaxy on 4H-SiC from the vapour, or its doping, pretreatment or contamination", "equation": "C₂H₅* → H* + C₂H₄(g)", "surface": "H-covered 4H-SiC(0001) with bilayer steps: the face that ends in Si, with a strip of the top bilayer, four zigzag chains wide, that runs along ⟨11-20⟩ and repeats every eight. The slab is two atomic layers thinner between the strips. The site is at the edge that ends in atoms with one dangling bond each. At the other edge, a top atom of Si is bonded to the lower terrace, and one of C bears two H. The terraces are far narrower than an off-axis wafer's, and only one of the polytype's two sorts of bilayer is on top. Each dangling bond bears H, except at the reacting site. The site is two neighbouring atoms of a step's edge (C and C), of which the first bears C₂H₅ and the second H. In the equation, * marks a group on the surface.", "series": [{"series": "β-hydride elimination, as the face changes (reaction: C₂H₅* → H* + C₂H₄(g); crystal: 4H-SiC; cover of the other sites: H; other atom's group: H)", "what_changes": "the face", "here": "(0001) with bilayer steps, at two neighbouring atoms of a step's edge (C–C₂H₅ and C–H)"}], "method": {"slab": "The slab has 6 atomic layers, and was built at the bulk's r²SCAN+rVV10 lattice constants. Its lowest two layers are held, as is the underside's ending of H. The top's reconstruction and cover were chosen, and weren't tested against others. For this record DFT relaxed all but the 96 held atoms of the slab's 230 (Si₈₀C₈₂H₆₈), in a periodic cell of 12.30 by 21.30 Å at 90° (2.62 nm²) that is 22.5 Å high.", "dft": "Plane-wave PAW DFT in our DFT code, with a cutoff of 510 eV (around which the plane waves fade out), the single k-point (0.25, 0.25), Gaussian smearing of 0.02 eV and a dipole correction. Each gas is one molecule in a box, at the same cutoff. Structures were converged on r²SCAN+rVV10's own forces, to 0.03 eV/Å unless a doubt says otherwise, by our optimiser, in which a learned potential only chooses the next point. Each energy is then a single point with a search for lower electronic states, magnetic ones included. The values in HSE06-D3(BJ), rev-vdW-DF2, RPBE and ωB97M-V are such single points on r²SCAN+rVV10's structures, and not those methods' own minima or saddles. RPBE has no dispersion term, so can put a state that dispersion binds, as it does a large adsorbed molecule, far too high.", "search": "Paths were searched with the potential PET-MAD (PET-MAD-S 1.6, learned from r²SCAN without spin), with D3(BJ) added. From 1 choice of reacting atoms it relaxed 100 poses with the bonds half made, tried to climb from 11 of them to saddles, and drove the bonds from 10 other starts, and found 13 paths, repeats included. 2 of the lowest paths were then tried in DFT. The record gives one that runs downhill from the gas if there is one, and otherwise the lowest, preferring those without side reactions. Each saddle has a negative curvature in DFT, and was followed down on both sides. A lower path, or another reaction altogether, may exist.", "clusters": "A value “on a cluster” is the slab's in ωB97M-V, plus the named method's less ωB97M-V's on C3H14Si3, which is cut from each structure around the reacting atoms, with H on its 7 cut bonds. A gas is its own cluster. Those runs are our DFT code's, all-electron and scalar-relativistic, with the functionals in x2c-TZVPPall with added diffuse functions, and with no counterpoise correction. CCSD(T) is on restricted Hartree–Fock orbitals, with a frozen core and frozen natural orbitals, in x2c-TZVPPall, and MP2 adds the step to x2c-QZVPPall with diffuse functions, without extrapolating. Whatever the cluster leaves out, such as most of a molecule's binding by dispersion, stays the hybrid's. As a test of the cut, the change from r²SCAN+rVV10 to ωB97M-V in the barrier differs by 0.06 eV between cluster and slab, or 2% of that value.", "zero_point_terms": "They are harmonic, from the vibrations of 13 atoms at and around the reacting bonds, with all the others held. Each is for r²SCAN+rVV10's own states, and needn't suit a method whose value is between others.", "warnings": "The optimiser's points go through the program's interface for dynamics, which can warn of a trajectory's energy whenever the search jumps to an unrelated structure. A real change of electronic state at a given structure shows against its single point, and is then listed as a doubt."}, "known_errors": ["Too few measurements were found to check this sort of step. Against 2 barriers to ethylene's leaving from ethyl groups on Si(001), with and without Ge, with zero-point terms added and the lowest of our mechanisms for each, r²SCAN+rVV10 was off by 0.06 eV on average (3% of their mean size), and too high in 1. On the same structures the error was 0.17 eV (9%) in HSE06-D3(BJ), 0.16 eV (8%) in rev-vdW-DF2, 0.59 eV (31%) in RPBE. Both references rest on desorption peaks with an assumed prefactor, and are uncertain by about 15%.", "In 94 random steps of this kind, a second search with two to four times the tries found a path more than 0.1 eV lower, or one with no barrier, in 6, where barriers averaged 1.0 eV. Six slower ones hadn't ended, and neither search can find a mechanism that wasn't among its routes.", "On our structures, mostly of non-metals, VASP's single points repeated 133 of r²SCAN+rVV10's barriers to 0.008 eV on average (1% of their mean size), and 159 reaction energies to 0.012 eV (1%). A finer k-mesh moved such values by under 0.01 eV on average (under 1%), and by 0.17 eV at most.", "Energies are electronic ones, extrapolated to no smearing, with no zero-point, thermal or entropy terms and no spin–orbit coupling. They hold for this slab and coverage, and the slab's size wasn't varied for this case."], "doubts": ["Some of these results are doubtful; see the notes after them."], "reacting_bonds": {"site_and_mechanism": "the group's β H atom goes to the C atom that bore the alkyl", "bonds_to_form": ["H227–C30"], "bonds_to_break": ["C225–H227", "C30–C224"], "bonds_free_to_break_or_stay": ["C30–C225"]}, "outcome": "One saddle was found on the path.", "values": [{"quantity": "barrier", "definition": "The energy of the saddle less that of the surface before the step.", "eV": {"r²SCAN+rVV10": 3.46, "CCSD(T) on a cluster": 3.76, "HSE06-D3(BJ)": 3.65, "rev-vdW-DF2": 3.35, "RPBE": 3.23, "ωB97M-V": 3.78}, "agreement": "The slab's 4 methods with dispersion span 0.43 eV, or 12% of r²SCAN+rVV10's value.", "zero_point_term_to_add_eV": {"r²SCAN+rVV10": -0.21}}, {"quantity": "reverse barrier", "definition": "The energy of the saddle less that of the path's end.", "eV": {"r²SCAN+rVV10": 3.17, "CCSD(T) on a cluster": 3.53, "HSE06-D3(BJ)": 3.25, "rev-vdW-DF2": 3.1, "RPBE": 3.34, "ωB97M-V": 3.52}, "agreement": "The slab's 4 methods with dispersion span 0.42 eV, or 13% of r²SCAN+rVV10's value.", "zero_point_term_to_add_eV": {"r²SCAN+rVV10": -0.08}}, {"quantity": "reaction energy", "definition": "The energy of the products apart less that of the surface before the step. It's negative where the step releases energy. The surface after was relaxed from this path's end, and may not be in its lowest form.", "eV": {"r²SCAN+rVV10": 0.54, "CCSD(T) on a cluster": 0.51, "HSE06-D3(BJ)": 0.69, "rev-vdW-DF2": 0.49, "RPBE": -0.2, "ωB97M-V": 0.55}, "agreement": "The slab's 4 methods with dispersion agree on the sign, and span 0.20 eV, or 37% of r²SCAN+rVV10's value. RPBE, without dispersion, has the opposite sign to r²SCAN+rVV10.", "zero_point_term_to_add_eV": {"r²SCAN+rVV10": -0.17}}, {"quantity": "reaction energy before anything leaves", "definition": "The energy of the path's end less that of the surface before the step.", "eV": {"r²SCAN+rVV10": 0.29, "CCSD(T) on a cluster": 0.23, "HSE06-D3(BJ)": 0.4, "rev-vdW-DF2": 0.25, "RPBE": -0.11, "ωB97M-V": 0.26}, "agreement": "The slab's 4 methods with dispersion agree on the sign, and span 0.15 eV, or 52% of r²SCAN+rVV10's value. RPBE, without dispersion, has the opposite sign to r²SCAN+rVV10.", "zero_point_term_to_add_eV": {"r²SCAN+rVV10": -0.14}}, {"quantity": "desorption energy of what leaves", "definition": "The energy of the products apart less that of the path's end. It includes the surface's relaxation afterwards, and no barrier to it was searched for.", "eV": {"r²SCAN+rVV10": 0.24, "CCSD(T) on a cluster": 0.28, "HSE06-D3(BJ)": 0.3, "rev-vdW-DF2": 0.24, "RPBE": -0.09, "ωB97M-V": 0.28}, "agreement": "The slab's 4 methods with dispersion agree on the sign, and span 0.06 eV, or 25% of r²SCAN+rVV10's value. RPBE, without dispersion, has the opposite sign to r²SCAN+rVV10.", "zero_point_term_to_add_eV": {"r²SCAN+rVV10": -0.03}}], "rate_constants": {"about": "log₁₀ of rates in s⁻¹ over one saddle at one site, by harmonic transition-state theory. Each takes its method's energies, and r²SCAN+rVV10's quantum vibrations of the atoms that the zero-point terms cover, with those under 50 cm⁻¹ raised to that. The spread is that of the methods with dispersion. It isn't the whole error, since tunnelling, other paths, anharmonic motion and the other atoms' entropy are left out. None is given where a barrier is too low for the theory, or from a molecule that the method binds by under 3kT. They haven't been checked against measurements, and aren't rates of growth or etching.", "tables": [{"of": "From the surface before the step over the saddle.", "rates": [{"celsius": 1100, "log10_per_second": {"r²SCAN+rVV10": 2.5, "CCSD(T) on a cluster": 1.4, "HSE06-D3(BJ)": 1.8, "rev-vdW-DF2": 2.9, "RPBE": 3.3, "ωB97M-V": 1.3}, "spread_in_decades": 1.6}, {"celsius": 1350, "log10_per_second": {"r²SCAN+rVV10": 4.4, "CCSD(T) on a cluster": 3.5, "HSE06-D3(BJ)": 3.8, "rev-vdW-DF2": 4.7, "RPBE": 5.1, "ωB97M-V": 3.4}, "spread_in_decades": 1.3}, {"celsius": 1600, "log10_per_second": {"r²SCAN+rVV10": 5.8, "CCSD(T) on a cluster": 5.0, "HSE06-D3(BJ)": 5.3, "rev-vdW-DF2": 6.1, "RPBE": 6.4, "ωB97M-V": 4.9}, "spread_in_decades": 1.2}]}]}, "notes": ["Where two minima follow each other on the path, the saddle between them wasn't located. They can differ in conformation or in bonding."], "states": {"about": "All of these are r²SCAN+rVV10's, unless a key names another method. An atom's number is its place in the cell, and a bonded neighbour is any atom within about 1.3 times the sum of the covalent radii, which at a saddle can be a mere contact. Energies count from the surface before the step, with any arriving gas far away. An imaginary wavenumber is from DFT's curvature along a direction that the optimiser's model gave, so its size is a lower limit. Stiff vibrations are the harmonic ones above 1300 cm⁻¹, of the atoms around the reacting bonds alone. Bader's charges are left out where their basins were doubtful, and on a slab with covalent bonds between like atoms, where their signs can mislead. Löwdin's are on another scale, and are too positive by the electrons that their orbitals miss, as their mean shows. A slab's gap and edges are those of the whole thin slab at its k-points, surface states and underside included, so they aren't the material's own. Those points omit Γ, so they can overstate even the slab's gap, and serve only to compare states. Where a molecule has no bound empty level, its LUMO is a state of its box. The dipole is the whole cell's, and is positive where its positive end is on top.", "in_order": [{"state": "the surface before the step", "is": "a minimum", "energy_eV": 0.0, "lengths_Å": {"H227–C30": 2.93, "C225–H227": 1.09, "C30–C224": 1.58, "C30–C225": 2.66}, "bonded_neighbours_Å": {"C30": "C224 1.58, Si14 1.88, Si15 1.88, Si46 1.93", "C224": "H229 1.09, H230 1.09, C225 1.53, C30 1.58", "C225": "H227 1.09, H226 1.09, H228 1.09, C224 1.53", "H227": "C225 1.09"}, "loewdin_charges_e": {"C30": -0.73, "C224": -0.23, "C225": -0.45, "H227": 0.2, "mean of all atoms": 0.04}, "gap_eV": {"r²SCAN+rVV10": 3.37, "HSE06-D3(BJ)": 3.99}, "band_edges_from_the_vacuum_eV": {"r²SCAN+rVV10": {"highest_filled": -5.89, "lowest_empty": -2.53}, "HSE06-D3(BJ)": {"highest_filled": -6.28, "lowest_empty": -2.29}}, "dipole_e_Å": -2.3}, {"state": "the path's start", "is": "a minimum", "energy_eV": 0.0, "lengths_Å": {"H227–C30": 3.01, "C225–H227": 1.09, "C30–C224": 1.58, "C30–C225": 2.66}}, {"state": "the saddle", "is": "a saddle", "energy_eV": 3.46, "lengths_Å": {"H227–C30": 2.2, "C225–H227": 1.3, "C30–C224": 2.56, "C30–C225": 3.41}, "angles_deg": {"C225–H227–C30": 153, "C224–C30–H227": 32, "C225–C30–H227": 10}, "imaginary_wavenumber_per_cm": 1154, "bonded_neighbours_Å": {"C30": "Si14 1.84, Si15 1.84, Si46 1.85", "C224": "H230 1.08, H229 1.08, H227 1.34, C225 1.40", "C225": "H226 1.08, H228 1.08, H227 1.30, C224 1.40", "H227": "C225 1.30, C224 1.34"}, "loewdin_charges_e": {"C30": -1.02, "C224": -0.15, "C225": -0.33, "H227": 0.35, "mean of all atoms": 0.04}, "gap_eV": {"r²SCAN+rVV10": 2.41, "HSE06-D3(BJ)": 3.03}, "dipole_e_Å": -2.01}, {"state": "intermediate 1", "is": "a minimum", "energy_eV": 0.31, "lengths_Å": {"H227–C30": 1.1, "C225–H227": 2.94, "C30–C224": 3.52, "C30–C225": 3.99}}, {"state": "the path's end", "is": "a minimum", "energy_eV": 0.29, "lengths_Å": {"H227–C30": 1.1, "C225–H227": 3.33, "C30–C224": 3.6, "C30–C225": 4.13}, "bonded_neighbours_Å": {"C30": "H227 1.10, Si15 1.87, Si14 1.87, Si46 1.88", "C224": "H230 1.08, H229 1.09, C225 1.33", "C225": "H228 1.08, H226 1.08, C224 1.33", "H227": "C30 1.10"}, "loewdin_charges_e": {"C30": -0.94, "C224": -0.29, "C225": -0.29, "H227": 0.21, "mean of all atoms": 0.04}, "gap_eV": {"r²SCAN+rVV10": 3.36, "HSE06-D3(BJ)": 3.98}, "dipole_e_Å": -2.35}, {"state": "the surface after the step", "is": "a minimum", "lengths_Å": {"H227–C30": 1.1}, "stiff_vibrations_per_cm": [2171, 2179, 3015], "bonded_neighbours_Å": {"C30": "H227 1.10, Si14 1.87, Si15 1.87, Si46 1.88", "H227": "C30 1.10"}, "loewdin_charges_e": {"C30": -0.95, "H227": 0.21, "mean of all atoms": 0.04}, "gap_eV": {"r²SCAN+rVV10": 3.36, "HSE06-D3(BJ)": 3.98}, "band_edges_from_the_vacuum_eV": {"r²SCAN+rVV10": {"highest_filled": -5.94, "lowest_empty": -2.58}, "HSE06-D3(BJ)": {"highest_filled": -6.33, "lowest_empty": -2.34}}, "dipole_e_Å": -2.38}, {"state": "the leaving gas", "is": "a molecule of C₂H₄", "stiff_vibrations_per_cm": [1382, 1472, 1684, 3122, 3138, 3196, 3226], "bonded_neighbours_Å": {"C224": "H229 1.08, H230 1.08, C225 1.32", "C225": "H228 1.08, H226 1.08, C224 1.32"}, "loewdin_charges_e": {"C224": -0.29, "C225": -0.29, "mean of all atoms": 0.04}, "homo_lumo_gap_eV": {"r²SCAN+rVV10": 6.24, "HSE06-D3(BJ)": 7.1}}]}, "structures": {"about": "Positions in Å of the reacting groups and the atoms that hold them, with the vacuum along +z. The slab is periodic in its plane, so two bonded atoms may be printed a cell apart. The minima and saddles are r²SCAN+rVV10's.", "the path's start": "Si14 3.07 8.73 12.76; Si15 6.16 8.72 12.76; C30 4.62 9.66 12.23; Si46 4.61 9.76 10.31; C224 4.75 11.00 13.06; C225 4.08 11.07 14.43; H226 4.35 12.03 14.89; H227 2.99 11.03 14.37; H228 4.42 10.27 15.09; H229 5.81 11.22 13.21; H230 4.39 11.84 12.48", "the saddle": "Si14 3.11 8.79 12.73; Si15 6.12 8.79 12.72; C30 4.61 9.66 12.14; Si46 4.61 9.76 10.29; C224 4.88 11.34 14.05; C225 4.10 12.50 13.96; H226 4.51 13.41 13.55; H227 4.11 11.63 13.00; H228 3.09 12.51 14.34; H229 4.53 10.48 14.60; H230 5.92 11.38 13.78", "the path's end": "Si14 3.08 8.77 12.75; Si15 6.15 8.77 12.75; C30 4.61 9.64 12.12; Si46 4.61 9.74 10.24; C224 3.84 12.00 14.72; C225 2.52 12.06 14.73; H226 1.98 12.86 14.24; H227 4.60 10.65 12.54; H228 1.92 11.31 15.24; H229 4.38 11.20 15.21; H230 4.44 12.76 14.22"}, "notes_on_the_results": {"doubts": ["Another proposed path, which might be lower, came to nothing in DFT. It reacted in another way first."]}, "run_times": ["relaxations with the learned potential PET-MAD and D3(BJ) (230 atoms): 144 s on 8 vCPUs (AMD EPYC).", "search for the step's paths with the learned potential PET-MAD and D3(BJ) (230 atoms): 7,094 s on 16 vCPUs (AMD EPYC).", "r²SCAN+rVV10 relaxation in our DFT code, with the learned potential PET-MAD choosing the steps, 2 runs (224 to 230 atoms): 61 to 102 s each on 16 vCPUs (AMD EPYC).", "r²SCAN+rVV10 single point in our DFT code, with a search for lower electronic states, 6 runs (224 to 230 atoms): 131 to 288 s each on 16 vCPUs (AMD EPYC).", "r²SCAN+rVV10 search for saddles and their ends in our DFT code, with the learned potential PET-MAD choosing the steps (230 atoms): 8,953 s on 16 vCPUs (Intel Xeon).", "r²SCAN+rVV10 relaxation of a molecule in our DFT code, with the learned potential PET-MAD choosing the steps (6 atoms): 27 s on 8 vCPUs (Intel Xeon).", "r²SCAN+rVV10 single point of a molecule in our DFT code, with a search for lower electronic states (6 atoms): 40 s on 8 vCPUs (Intel Xeon).", "rev-vdW-DF2 single point of a molecule in our DFT code, with a search for lower electronic states (6 atoms): 22 s on 8 vCPUs (Intel Xeon).", "RPBE single point of a molecule in our DFT code, with a search for lower electronic states (6 atoms): 12 s on 8 vCPUs (Intel Xeon).", "HSE06-D3(BJ) single point of a molecule in our DFT code, with a search for lower electronic states (6 atoms): 21 s on 8 vCPUs (Intel Xeon).", "ωB97M-V single point of a molecule in our DFT code, with a search for lower electronic states (6 atoms): 70 s on 8 vCPUs (Intel Xeon).", "rev-vdW-DF2 single point in our DFT code, with a search for lower electronic states (230 atoms): 86 s on 16 vCPUs (AMD EPYC).", "RPBE single point in our DFT code, with a search for lower electronic states (230 atoms): 254 s on 16 vCPUs (Intel Xeon).", "HSE06-D3(BJ) single point in our DFT code, with a search for lower electronic states (230 atoms): 23 s on one H200.", "ωB97M-V single point in our DFT code, with a search for lower electronic states (230 atoms): 75 s on one H200.", "rev-vdW-DF2 single points on 3 structures in our DFT code, with a search for lower electronic states (230 atoms): 437 s on 16 vCPUs (AMD EPYC).", "RPBE single points on 3 structures in our DFT code, with a search for lower electronic states (230 atoms): 313 s on 16 vCPUs (AMD EPYC).", "HSE06-D3(BJ) single points on 3 structures in our DFT code, with a search for lower electronic states (230 atoms): 65 s on one H200.", "ωB97M-V single points on 3 structures in our DFT code, with a search for lower electronic states (230 atoms): 228 s on one H200.", "r²SCAN+rVV10 force constants by finite differences in our DFT code, 4 runs (224 to 230 atoms): 631 to 1,407 s each on 16 vCPUs (AMD EPYC).", "r²SCAN+rVV10 force constants by finite differences in our DFT code (6 atoms): 185 s on 8 vCPUs (Intel Xeon).", "single points of a molecule or a capped cluster in HSE06-D3(BJ), ωB97M-V, r²SCAN+rVV10, in a triple-zeta basis, in our DFT code, 5 runs (6 to 20 atoms): 24 to 94 s each on 8 vCPUs (Intel Xeon).", "CCSD(T) of a molecule or a capped cluster in a triple-zeta basis, with MP2 in a quadruple-zeta one, in our DFT code, 3 runs (20 atoms): 147 to 272 s each on 16 vCPUs (Intel Xeon).", "CCSD(T) of a molecule or a capped cluster in a triple-zeta basis, with MP2 in a quadruple-zeta one, in our DFT code, 2 runs (6 to 14 atoms): 40 to 220 s each on 8 vCPUs (Intel Xeon)."]}